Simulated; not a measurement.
{"formula": "InAl3As4", "space_group": "P-43m", "property": "a dopant's or impurity's charge states, levels and formation energy", "of": {"defect": "N on As's site"}, "series": ["Guests on As's site in InAl3As4 (P-43m)", "N on As's site in different crystals"], "results": {"r²SCAN": {"method": {"name": "r²SCAN supercell at one k-point, searched from several starting structures in PBEsol, corrected for its size, and set against HSE06's band edges, with the energies of the states that are stable or nearly so from a larger supercell of 96 atoms", "program": "VASP 6.6.1 for the supercells and the alignment of the band edges, and our DFT code for the host's permittivities, gap in HSE06 and competing phases, with our own scripts for the search, the relaxations and the size correction", "known_error": "As it's run here, against 16 measured levels of s and p elements on a site (12 in Si or Ge), this method was 0.09 eV off on average, or 7% of the gap (34% at worst), where guessing mid-gap is 31% off. That passed our mark. It gave no value for 2 more. The tests of the method as it's run here weren't blind: the calculation, and our rules for which values count, were refined after results on those cases had been seen, though nothing was fitted to them. Formation energies were checked only for 8 interstitial 3d metals in Si, and were 0.43 eV (16%) from measured ones on average, and mostly too low.", "formation_energies": "They are VASP's, all raised by 0.11 eV, which is our DFT code's difference from it on single points at a charge of 0, each with its own elements. That is because VASP's PAW files here are lighter."}, "values": {"host_band_gap_in_HSE06_eV": 2.15, "stable_charges": [0, -2], "further_charges_may_be_stable": true, "transition_levels": [{"charges": "0/-2", "above_valence_band_eV": 2.1, "below_conduction_band_eV": 0.05}], "formation_energy_with_fermi_level_at_valence_band_top_eV": {"0": 2.51, "-1": 4.7, "-2": 6.71}, "formation_energy_with_fermi_level_in_mid_gap_eV": 2.51, "growth_for_these_energies": {"favours_the_defect": "most", "chemical_potentials_from_elements_at_0_K_eV": {"N": -2.01, "As": 0.0}, "in_equilibrium_with": ["the phases into which the crystal would decompose, in its place", "solid AlAs from the Materials Project", "solid AlN from the Materials Project"]}}, "bader_charges": {"method": "Bader's partition of r²SCAN's density in our DFT code, on VASP's structures and spins, in units of e. They are usually much smaller than formal charges.", "by_the_cell's_charge": {"0": {"guest": -2.26, "atom_that_it_replaces": -1.78, "nearest_neighbours": [{"element": "In", "count": 1, "mean_charge": 0.96, "in_the_perfect_crystal": 0.83}, {"element": "Al", "count": 3, "mean_charge": 2.17, "in_the_perfect_crystal": 2.09}]}, "−2": {"guest": -2.37, "atom_that_it_replaces": -1.78, "nearest_neighbours": [{"element": "Al", "count": 3, "mean_charge": 2.13, "in_the_perfect_crystal": 2.09}]}}}, "second_code": {"method": "Our DFT code repeated the stable states in r²SCAN as single points on VASP's structures and spins, with its own PAW files and its own energies of the elements. It then searched each for a lower electronic state, with the spin free and the atoms held. The structures, the band edges, any change in a larger supercell and any hydrogen-like estimate are taken from the first calculation, so those aren't checked.", "levels_above_valence_band": {"(0/−2)": {"VASP_eV": 2.1, "dft_eV": 2.1, "difference_as_percent_of_the_gap": -0.1}}, "formation_energy_from_the_elements_in_mid_gap": {"VASP_eV": 0.39, "dft_eV": 0.5, "difference_as_percent": 29.4}, "search_by_charge": {"0": "It found no state more than 0.05 eV lower.", "−2": "It found no state more than 0.05 eV lower."}}}, "HSE06": {"method": {"name": "HSE06 supercell at one k-point, with the atoms relaxed from where r²SCAN left them after a search in PBEsol, and corrected for its size, with r²SCAN's changes of energy in a larger supercell of 96 atoms", "program": "Our DFT code, after the semilocal runs in VASP 6.6.1, with our own scripts for the search, the relaxations and the size correction", "known_error": "As it's run here, against 18 measured levels of s and p elements on a site (13 in Si or Ge), this method was 0.08 eV off on average, or 9% of the gap (36% at worst), and mostly too high, where guessing mid-gap is 32% off. That passed our mark. The tests of the method as it's run here weren't blind: the calculation, and our rules for which values count, were refined after results on those cases had been seen, though nothing was fitted to them."}, "values": {"host_band_gap_eV": 2.15, "stable_charges": [0, -2], "further_charges_may_be_stable": true, "transition_levels": [{"charges": "0/-2", "above_valence_band_eV": 2.12, "below_conduction_band_eV": 0.03}]}}, "DD-RSH-CAM": {"method": {"name": "DD-RSH-CAM supercell at one k-point, with the atoms relaxed from where r²SCAN left them after a search in PBEsol, and corrected for its size, with r²SCAN's changes of energy in a larger supercell of 96 atoms", "program": "Our DFT code, after the semilocal runs in VASP 6.6.1, with our own scripts for the search, the relaxations and the size correction", "known_error": "As it's run here, against 16 measured levels of s and p elements on a site (13 in Si or Ge), this method was 0.10 eV off on average, or 10% of the gap (42% at worst), and mostly too high, where guessing mid-gap is 31% off. That passed our mark. It gave no value for 2 more. The tests of the method as it's run here weren't blind: the calculation, and our rules for which values count, were refined after results on those cases had been seen, though nothing was fitted to them."}, "values": {"host_band_gap_eV": 2.26, "stable_charges": null, "transition_levels": [{"charges": "0/-1", "above_valence_band_eV": null, "below_conduction_band_eV": null}, {"charges": "-1/-2", "above_valence_band_eV": null, "below_conduction_band_eV": null}]}}}, "agreement": "The functionals r²SCAN and HSE06 agree that this defect can turn negative (an acceptor level), and that it is stable at a charge of 0 and −2. A level counts here however deep it is, and needn't dope the crystal. Further charges may be stable in each. The defect has no settled list of charges in DD-RSH-CAM. The one level that can be compared is (0/−2): r²SCAN and HSE06 put it 98% and 99% of the way up their gaps, and differ by 1% of the gap. Levels that aren't settled in DD-RSH-CAM are left out of this comparison, and may differ more. These results aren't independent: the hybrids start from r²SCAN's structures and spins, or from each other's, and try no other charge, and r²SCAN takes HSE06's band edges.", "formation_energy_from_the_elements_in_mid_gap": {"about": "The guest comes from its element at 0 K, and any atom that it replaces returns to its own, so no compound limits their chemical potentials. The Fermi level is in the middle of HSE06's gap, and each method has its own lowest charge there. The elements have r²SCAN's structures and magnetic orders in each method, but for weak moments and moves worth under 0.05 eV, and any change that r²SCAN found in a larger supercell is added in each. Unless it's noted otherwise, the r²SCAN and rev-vdW-DF2 values are VASP's, shifted by our DFT code's difference from it on single points in r²SCAN. The HSE06 value comes from the same code and supercells as its levels, with no dispersion forces. The rev-vdW-DF2 value comes from single points in VASP on r²SCAN's structures and spins, at each charge within 0.5 eV of the lowest in r²SCAN. HSE06's and rev-vdW-DF2's formation energies haven't been checked against measurements.", "r²SCAN": {"program": "VASP, shifted towards our DFT code", "charge": 0, "energy_eV": 0.5}, "HSE06": {"program": "our DFT code", "charge": 0, "energy_eV": 0.75, "by_charge_with_fermi_level_at_valence_band_top_eV": {"0": 0.75, "−2": 4.98}}, "rev-vdW-DF2": {"program": "VASP, shifted towards our DFT code", "charge": 0, "energy_eV": 0.0}, "agreement": {"on_the_sign": "too near zero to tell", "spread_eV": 0.75, "spread_as_percent_of_the_mean_size": 180}}, "explaining_quantities": {"about": "These are for the first supercell, and the charges that came out stable, except those whose energy is only an estimate. Each functional relaxes from the last one's structure, and stops once it's predicted to gain under 8 meV more (16 in r²SCAN, after its first step), so distances may be a few hundredths of an Å off its own minimum, or still the last one's. One k-point can split bonds that should be equal, by as much as 6% for a soft centre in a narrow gap, and so a splitting of that size doesn't show a real distortion. A guest's move off its site may be false too. Orbitals are Kohn–Sham ones at the supercell's one k-point, which misses the band edges, and count from that functional's own valence-band top with no correction for the cell's charge, so they aren't transition levels. The nearest atoms needn't all be bonded.", "host_band_edges_on_r²SCAN's_structure_with_the_mean_potentials_aligned": {"r²SCAN": {"valence_band_top_eV": 0.0, "conduction_band_bottom_eV": 1.87}, "HSE06": {"valence_band_top_eV": -0.21, "conduction_band_bottom_eV": 1.94}}, "host_static_permittivity_in_r²SCAN_principal_values": [11.2, 11.2, 11.2], "r²SCAN": {"moments_and_shares": "within VASP's atomic spheres", "nearest_atoms_of_the_replaced_atom_Å": {"Al": [2.47, 2.47, 2.47], "In": [2.61]}, "by_charge": {"0": {"no_atom_moved_in_this_functional": true, "nearest_atoms_Å": {"Al": [1.98, 1.98, 1.99], "In": [2.37]}, "guest_off_its_site_Å": 0.06, "largest_move_of_a_host_atom_Å": 0.47, "the_cell's_moment_μB": 0, "highest_filled_orbital": {"eV": -0.34, "percent_on_the_guest": 0}, "lowest_empty_orbital": {"eV": 1.96, "percent_on_the_guest": 13}}, "-2": {"nearest_atoms_Å": {"Al": [1.86, 1.86, 1.94], "In": [2.79]}, "guest_off_its_site_Å": 0.57, "largest_move_of_a_host_atom_Å": 0.81, "the_cell's_moment_μB": 0, "highest_filled_orbital": {"eV": 1.13, "percent_on_the_guest": 21}, "lowest_empty_orbital": {"eV": 2.34, "percent_on_the_guest": 2}}}}, "HSE06": {"moments_and_shares": "Hirshfeld's and Voronoi's, in our DFT code", "nearest_atoms_of_the_replaced_atom_Å": {"Al": [2.47, 2.47, 2.47], "In": [2.61]}, "by_charge": {"0": {"nearest_atoms_Å": {"Al": [1.98, 1.99, 1.99], "In": [2.37]}, "guest_off_its_site_Å": 0.06, "largest_move_of_a_host_atom_Å": 0.48, "the_cell's_moment_μB": 0, "highest_filled_orbital": {"eV": -0.38, "percent_on_the_guest": 0}, "lowest_empty_orbital": {"eV": 2.31, "percent_on_the_guest": 8}}, "-2": {"nearest_atoms_Å": {"Al": [1.86, 1.86, 1.93], "In": [2.82]}, "guest_off_its_site_Å": 0.58, "largest_move_of_a_host_atom_Å": 0.84, "the_cell's_moment_μB": 0, "highest_filled_orbital": {"eV": 1.05, "percent_on_the_guest": 15}, "lowest_empty_orbital": {"eV": 2.62, "percent_on_the_guest": 1}}}}, "DD-RSH-CAM": {"moments_and_shares": "Hirshfeld's and Voronoi's, in our DFT code", "nearest_atoms_of_the_replaced_atom_Å": {"Al": [2.47, 2.47, 2.47], "In": [2.61]}, "by_charge": {"0": {"is_settled": false, "nearest_atoms_Å": {"Al": [1.98, 1.98, 1.98], "In": [2.36]}, "guest_off_its_site_Å": 0.06, "largest_move_of_a_host_atom_Å": 0.48, "the_cell's_moment_μB": 0, "highest_filled_orbital": {"eV": -0.37, "percent_on_the_guest": 0}, "lowest_empty_orbital": {"eV": 2.39, "percent_on_the_guest": 8}}, "-1": {"is_settled": false, "nearest_atoms_Å": {"Al": [1.95, 1.95, 1.96], "In": [2.42]}, "guest_off_its_site_Å": 0.19, "largest_move_of_a_host_atom_Å": 0.49, "the_cell's_moment_μB": 1, "moment_on_the_guest_μB": 0.12, "highest_filled_orbital": {"eV": 1.8, "percent_on_the_guest": 10}, "lowest_empty_orbital": {"eV": 2.48, "percent_on_the_guest": 7}}, "-2": {"is_settled": false, "nearest_atoms_Å": {"Al": [1.85, 1.85, 1.93], "In": [2.8]}, "guest_off_its_site_Å": 0.57, "largest_move_of_a_host_atom_Å": 0.84, "the_cell's_moment_μB": 0, "highest_filled_orbital": {"eV": 1.07, "percent_on_the_guest": 14}, "lowest_empty_orbital": {"eV": 2.73, "percent_on_the_guest": 1}}}}}, "structure": {"host": {"relaxed_in": "r²SCAN", "relaxed_by": "our DFT code", "cell": {"a": 5.781}, "sites": [["In", "1a", 0, 0, 0], ["Al", "3c", 0, 0.5, 0.5], ["As", "4e", 0.2605, 0.2605, 0.2605]], "starting_structure": "an ordered model of a disordered alloy, made by putting other elements into a structure from the Materials Project or the Crystallography Open Database and relaxing it with the learned potential PET-OMat"}, "defect_in_r²SCAN": {"supercell_vectors_Å": [[-5.781, -5.781, 5.781], [-5.781, 5.781, 5.781], [-5.781, 0.0, -11.561]], "the_16_nearest_atoms_from_the_guest_by_charge_Å": {"0": [["Al", 1.1, -1.23, 1.09], ["Al", 1.1, 1.09, -1.24], ["Al", -1.24, 1.09, 1.1], ["In", -1.36, -1.37, -1.36], ["As", -0.02, 2.65, 2.65], ["As", 2.66, 2.66, -0.04], ["As", 2.67, -0.03, 2.66], ["As", -0.02, -2.93, 2.62], ["As", -0.01, 2.62, -2.93], ["As", -2.93, 2.64, -0.01], ["As", 2.64, -2.93, -0.03], ["As", 2.64, -0.02, -2.96], ["As", -2.94, -0.02, 2.67], ["As", -2.98, -0.04, -2.97], ["As", -0.03, -2.98, -2.99], ["As", -2.99, -2.98, -0.02]], "-2": [["Al", -1.32, 0.85, 1.0], ["Al", 1.0, 0.85, -1.32], ["Al", 0.7, -1.67, 0.69], ["In", -1.22, -2.19, -1.23], ["As", -0.14, 2.31, 2.62], ["As", 2.61, 2.32, -0.16], ["As", 2.45, -0.55, 2.44], ["As", -0.14, 2.23, -3.09], ["As", -3.09, 2.24, -0.15], ["As", -3.01, -0.47, 2.49], ["As", 2.44, -0.48, -3.05], ["Al", 1.23, 3.82, 1.23], ["As", -0.16, -3.43, 2.48], ["As", 2.5, -3.44, -0.15], ["As", -2.98, -0.65, -2.97], ["Al", 4.06, 0.88, 1.21]]}}}, "notes": {"on all the methods": ["Charges from +2 to −2 were calculated, in a supercell of 48 atoms whose images lie 10.0 Å apart. There, at one mean-value k-point, away from Γ, VASP relaxed 46 defect structures with PBEsol, and then, with r²SCAN, the best at each charge that the defect held. A relaxation stops, often at its first step in the second functional, once it is predicted to gain under 4 meV more in the first or 8 meV in the second (16 after its first step), and that gain is counted. One that runs out of steps may have up to 50 meV left. The size correction (after Kumagai and Oba) uses a static permittivity of 11.2. Of the structures in PBEsol, 20 began from random distortions, at charges of 0, −1 and −2. Where PBEsol left other forms near the best there, the lowest few were relaxed in r²SCAN too. Last, four in PBEsol began from the best structure of a nearby charge. That stage found no clearly lower state that is counted.", "An electron that might trap itself beside it wasn't sought.", "Only the nearest neighbours are listed, so longer bonds may be left out.", "Every value leaves out spin–orbit coupling, which in r²SCAN narrows the host's gap by 0.10 eV (5%).", "The host was relaxed with its symmetry kept. On a coarser k-mesh that both codes took, VASP's gap with the supercell's PAW files differs from our DFT code's in HSE06 by +0.001 eV (+0.0%), and in DD-RSH-CAM by +0.015 eV (+0.7%).", "DD-RSH-CAM's share of exact exchange comes from the electronic permittivity in r²SCAN, and wasn't made self-consistent. Fitted to the screening in the random-phase approximation on r²SCAN's bands, its inverse range is 1.19 Å⁻¹.", "The search can still miss a lower structure. In 91 settled defects of a random sample, twelve further random starting structures at each charge that they held lowered the least energy at some Fermi level by over 0.1 eV in 11, in r²SCAN's first supercell. The median of those falls was 0.4 eV (17% of the gap), and the largest 1.9 eV. Counting unstable charges too, 27 of 424 states fell by over 0.1 eV. This record's values include no such further random structures.", "To scale any error here, 0.1 eV is 4.6% of this crystal's gap in HSE06. The tests and other runs of ours that the methods' notes cite mostly used earlier builds of the programs."], "on r²SCAN": ["Aligned by the mean electrostatic potential, HSE06's valence-band top lies 0.21 eV below r²SCAN's, and its conduction-band bottom 0.07 eV above r²SCAN's, whose gap is 1.87 eV with the supercell's settings. Unless it is said below, a deep level stays put while those edges move, so its depth changes by that edge's shift.", "With r²SCAN, VASP also relaxed the states that are stable or nearly so in a larger supercell, of 96 atoms whose images lie 14.2 Å apart, and corrected them likewise. That changed their energies by +0.01 eV at 0, −0.07 eV at −1 and −0.07 eV at −2. The results include those changes, while the structures are the first cell's. Any other charge takes the change of the nearest one that was repeated. Counting from the valence-band top, the first cell alone gave (0/−2) at 2.14 eV.", "The level (0/−2) takes more than one electron at once, but there the charge −1 lies 0.09 eV higher, so near that a negative U isn't shown.", "At a charge of 0, it has 3 Al at 1.98 Å and 1 In at 2.37 Å, where As had 3 Al at 2.47 Å and 1 In at 2.61 Å. At a charge of −2, it has 3 Al at 1.86 to 1.94 Å and 1 In at 2.79 Å, where As had 3 Al at 2.47 Å and 1 In at 2.61 Å, and lies 0.6 Å off the site, and one Al atom has moved 0.8 Å towards the defect's site.", "These energies put the crystal 11 meV per atom above its competing phases of other formulas, which is within the functional's error, so it is taken as level with them, which narrows the chemical potentials' range or fixes them.", "That near the conduction-band bottom, and at so high a charge, (0/−2) may not lie in the gap at all, given the error of the correction for the cell's size.", "With the Fermi level at the valence-band top, the formation energy is 4.82 eV at a charge of +2. By these runs that charge is never stable, and in a larger cell the defect may not keep it.", "N₂ is taken as no richer than at 1000 K and 1 bar, and all else is at 0 K.", "The level (0/−2) lies inside r²SCAN's own conduction band, and would leave the gap if it moved with that edge to HSE06's.", "The chemical potentials rest on energies at 0 K in r²SCAN, by our DFT code, of the elements, the host and any competing phases, each relaxed within its symmetry and searched for lower magnetic states in small cells. Those phases were picked from lists of known and predicted crystals by earlier calculations and learned potentials' estimates, so one may have been missed. Unmeasured cells that seem to be only the host with a little of the guest weren't counted.", "The formation energy depends only on the difference between the two chemical potentials, and other pairs may give the same."], "on HSE06": ["Our DFT code then relaxed the perfect cell and four of the defect's structures in HSE06, on the same lattice. The perfect cell's atoms hardly moved. The valence-band top and the gap of 2.15 eV are HSE06's by our DFT code for the crystal's own cell, whose atoms were relaxed likewise, but on a k-mesh and with its symmetry kept. That hardly changed the gap.", "At each structure's end our DFT code searched for a lower electronic state, with the net spin free. The atoms were held in that search, so it can miss a state that is lower only once they have moved. For the states that count it found none more than 0.03 eV lower.", "With r²SCAN, VASP also relaxed the states that are stable or nearly so in a larger supercell, of 96 atoms whose images lie 14.2 Å apart, and corrected them likewise. That changed their energies by +0.01 eV at 0, −0.07 eV at −1 and −0.07 eV at −2. HSE06 wasn't run in that cell, and its energies at those charges are given the same changes. Any other charge takes the change of the nearest one that was repeated.", "As the Fermi level rises through the gap, the defect's charge goes from 0 to −2. (0/−2) lies 2.12 eV above the valence-band top and 0.03 eV below the conduction-band bottom. It takes more than one electron at once, but there the charge −1 lies 0.03 eV higher, so near that a negative U isn't shown. No positive state was found to be stable in the gap.", "Counting from the valence-band top, the study from r²SCAN's energies, in the same gap, has (0/−2) at 2.10 eV.", "At a charge of 0, it has 3 Al at 1.99 Å and 1 In at 2.37 Å, where As had 3 Al at 2.47 Å and 1 In at 2.61 Å. At a charge of −2, it has 3 Al at 1.86 to 1.93 Å, where As had 3 Al at 2.47 Å and 1 In at 2.61 Å (of which 1 In is now 2.82 Å away), and lies 0.6 Å off the site, and one Al atom has moved 0.8 Å towards the defect's site.", "The defect's own relaxation in HSE06 gained 0.01 eV at +2, 0.00 eV at 0, 0.01 eV at −1 and 0.02 eV at −2.", "That near the conduction-band bottom, and at so high a charge, (0/−2) may not lie in the gap at all, given the error of the correction for the cell's size."], "on DD-RSH-CAM": ["Our DFT code then relaxed the perfect cell and four of the defect's structures in DD-RSH-CAM, on the same lattice. The perfect cell's atoms hardly moved. The valence-band top and the gap of 2.26 eV are DD-RSH-CAM's by our DFT code for the crystal's own cell, whose atoms were relaxed likewise, but on a k-mesh and with its symmetry kept. That hardly changed the gap. DD-RSH-CAM's share of exact exchange falls from 100% at short range to 11% at long range, which is the inverse of the crystal's electronic permittivity, and is half way between at 0.4 Å.", "A carrier is widely spread in the hybrid. Such an electron's level is less sure. The levels beside a charge of −1 aren't settled.", "At each structure's end our DFT code searched for a lower electronic state, with the net spin free. The atoms were held in that search, so it can miss a state that is lower only once they have moved. For the states that count it found none more than 0.03 eV lower.", "With r²SCAN, VASP also relaxed the states that are stable or nearly so in a larger supercell, of 96 atoms whose images lie 14.2 Å apart, and corrected them likewise. That changed their energies by +0.01 eV at 0, −0.07 eV at −1 and −0.07 eV at −2. DD-RSH-CAM wasn't run in that cell, and its energies at those charges are given the same changes. Any other charge takes the change of the nearest one that was repeated.", "As the Fermi level rises through the gap, the defect's charge seems to go from 0 to −1, then −2. (0/−1) isn't settled, and came out 2.16 eV above the valence-band top and 0.10 eV below the conduction-band bottom. (−1/−2) isn't settled, and came out 2.18 eV above the valence-band top and 0.07 eV below the conduction-band bottom. No positive state was found to be stable in the gap.", "Counting from the valence-band top, the study from r²SCAN's energies, in HSE06's gap of 2.2 eV, has (0/−2) at 2.10 eV. That puts (0/−2) 0.05 eV below HSE06's conduction-band bottom.", "At a charge of 0, it has 3 Al at 1.98 Å and 1 In at 2.36 Å, where As had 3 Al at 2.47 Å and 1 In at 2.61 Å. At a charge of −1, with one unpaired electron and 34% of the atoms' spin on one In, one N and one Al, it has 3 Al at 1.95 Å and 1 In at 2.42 Å, where As had 3 Al at 2.47 Å and 1 In at 2.61 Å. At a charge of −2, it has 3 Al at 1.85 to 1.93 Å and 1 In at 2.80 Å, where As had 3 Al at 2.47 Å and 1 In at 2.61 Å, and lies 0.6 Å off the site, and one Al atom has moved 0.8 Å towards the defect's site.", "The defect's own relaxation in DD-RSH-CAM gained 0.01 eV at +2, 0.01 eV at 0, 0.01 eV at −1 and 0.02 eV at −2. At a charge of −1 a carrier has a wide orbital, which in so small a cell gains up to 0.20 eV too much by exchange with itself, so it may be bound that much less.", "That near the conduction-band bottom, and at so high a charge, (−1/−2) may not lie in the gap at all, given the error of the correction for the cell's size."]}, "run_times": ["HSE06 single point, with a search for lower states, in our DFT code (48 atoms): 491 s on 8 vCPUs (Intel Xeon).", "HSE06 relaxation, with a search for lower states, in our DFT code, 5 runs (48 atoms): 279 to 716 s each on 8 vCPUs (AMD EPYC, Intel Xeon).", "HSE06 band edges of the host in our DFT code, 2 runs (8 atoms): 29 to 41 s each on 16 vCPUs (Intel Xeon).", "HSE06 relaxation of the host's own cell in our DFT code (8 atoms): 13 s on 8 vCPUs (AMD EPYC).", "DD-RSH-CAM single point, with a search for lower states, in our DFT code (48 atoms): 279 s on 8 vCPUs (AMD EPYC).", "DD-RSH-CAM relaxation, with a search for lower states, in our DFT code, 5 runs (48 atoms): 214 to 1,950 s each on 8 vCPUs (AMD EPYC, Intel Xeon).", "DD-RSH-CAM band edges of the host in our DFT code, 2 runs (8 atoms): 20 to 23 s each on 16 vCPUs (AMD EPYC).", "DD-RSH-CAM relaxation of the host's own cell in our DFT code (8 atoms): 19 s on 8 vCPUs (AMD EPYC).", "HSE06 single point of a reference in our DFT code, 2 runs (2 atoms): 8 to 65 s each on 8 vCPUs (AMD EPYC).", "r²SCAN single point, with a search for lower states, in our DFT code, 3 runs (48 atoms): 100 to 138 s each on 8 vCPUs (Intel Xeon).", "r²SCAN single point of a reference in our DFT code, 2 runs (2 atoms): 3 to 7 s each on 8 vCPUs (AMD EPYC)."]}